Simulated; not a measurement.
{"material": "Si₀.₃₁₂₅Ge₀.₆₈₇₅/Si on Si₀.₃₁₂₅Ge₀.₆₈₇₅(001)", "family": "junctions of silicon, germanium and tin", "design": {"substrate": "Si0.3125Ge0.6875", "face": "001", "first": "Si0.3125Ge0.6875", "second": "Si"}, "junction": "Si₀.₃₁₂₅Ge₀.₆₈₇₅/Si on Si₀.₃₁₂₅Ge₀.₆₈₇₅(001)", "substrate": "Si0.3125Ge0.6875", "face": "001", "method": "VASP. Each layer is strained to the substrate's lattice and relaxed in r²SCAN+rVV10. Its band edges are HSE06's, plus the shift that spin–orbit coupling gives the valence edge in r²SCAN. A superlattice of the two, relaxed in r²SCAN, lines them up. An alloy's conduction edge is the centre of its lowest unfolded valley. Its valence edge comes from the centre of its cell's three top levels, split again by the standard three-band formula, with its parents' calculated splitting under this strain and the cell's own strength of spin–orbit coupling.", "check_against_measurements": {"summary": "Against 19 measured junctions on (001), the barrier for holes missed by 0.10 eV on average, which passed narrowly. Most were measured by only one laboratory each, 17 have pure silicon as one side, and only three differ in tin, by up to 10%. The four barriers for electrons all join silicon to alloys with at most 35% germanium, so those in germanium-rich or tin alloys are unchecked, as are junctions of germanium with its tin alloys, the (110) face and the gaps.", "properties": {"barrier for holes": {"bar": "met", "least_change_taken_as_resolved": "0.2 eV"}, "barrier for electrons": {"bar": "missed, with only four measured junctions against the six needed, though those were 0.05 eV off on average", "least_change_taken_as_resolved": "0.2 eV"}}}, "limits": "The atoms are at rest and the interfaces abrupt. Each layer is taken as coherent and uniform, whether or not it could be grown so. This method's gaps are mostly too small, by up to about 0.3 eV in cubic III–V compounds, 0.5 in cubic II–VI ones and 0.9 in ZnO, so it can close a narrow gap that is really open. Against the centre of the top levels in cells of 256 atoms, in r²SCAN without spin–orbit coupling, an alloy's valence edge was mostly within 0.04 eV, but up to 0.12 too low in alloys of very unlike anions, whose highest, partly localised level lay up to 0.18 above it. The small cell also mixes the valleys, so the conduction edge can lie 0.3 eV above the cell's lowest level, and is then uncertain by about 0.1.", "definition": "A barrier is the step in energy that a carrier meets in passing from the first layer into the second, as the mean of the superlattice's two interfaces. For electrons it is the second layer's conduction edge less the first's, and for holes the first layer's valence edge less the second's.", "barriers_eV": {"HSE06": {"electrons": -0.621, "holes": 0.288}, "HSE06 with spin–orbit coupling": {"electrons": -0.621, "holes": 0.359}}, "alignment_as_calculated": "of type II, with electrons in the second layer and holes in the first, whose edges lie 0.31 eV apart", "first_layer": {"material": "Si0.3125Ge0.6875", "cell": "one special quasirandom structure of 32 atoms", "unstrained_a_by_Vegards_law_A": 5.582, "mean_strain_in_plane_percent": 0.0, "strain_along_growth_axis_percent": -0.23, "mean_tensile_stress_in_plane_GPa": 0.2, "mean_bond_lengths_A": {"Ge–Ge": 2.44, "Si–Ge": 2.4, "Si–Si": 2.364}, "band_gap_eV": {"HSE06": 1.004, "HSE06 with spin–orbit coupling": 0.931}, "HSE06_valleys_above_conduction_edge_eV": {"Δ": [0.05, 0.05, 0.0], "X": [0.15, 0.15, 0.09], "L": [0.2, 0.2, 0.21, 0.21], "Γ": [0.9]}, "splitting_of_top_two_valence_bands_from_its_parents_under_this_strain_eV": 0.0, "small_cells_own_highest_level_above_the_valence_edge_eV": 0.001, "structure_before_relaxing": {"cell_A": [[7.894, 0.0, 0.0], [0.0, 7.894, 0.0], [0.0, 0.0, 11.164]], "symbols": ["Si", "Si", "Ge", "Ge", "Si", "Ge", "Si", "Si", "Si", "Ge", "Ge", "Ge", "Ge", "Ge", "Si", "Ge", "Ge", "Ge", "Ge", "Si", "Ge", "Ge", "Ge", "Ge", "Ge", "Ge", "Ge", "Ge", "Ge", "Ge", "Si", "Si"], "positions_A": [[0.0, 0.0, 0.698], [1.974, 0.0, 2.093], [1.974, 1.974, 3.489], [0.0, 1.974, 4.884], [0.0, 0.0, 6.28], [1.974, 0.0, 7.675], [1.974, 1.974, 9.071], [0.0, 1.974, 10.466], [0.0, 3.947, 0.698], [1.974, 3.947, 2.093], [1.974, 5.921, 3.489], [0.0, 5.921, 4.884], [0.0, 3.947, 6.28], [1.974, 3.947, 7.675], [1.974, 5.921, 9.071], [0.0, 5.921, 10.466], [3.947, 0.0, 0.698], [5.921, 0.0, 2.093], [5.921, 1.974, 3.489], [3.947, 1.974, 4.884], [3.947, 0.0, 6.28], [5.921, 0.0, 7.675], [5.921, 1.974, 9.071], [3.947, 1.974, 10.466], [3.947, 3.947, 0.698], [5.921, 3.947, 2.093], [5.921, 5.921, 3.489], [3.947, 5.921, 4.884], [3.947, 3.947, 6.28], [5.921, 3.947, 7.675], [5.921, 5.921, 9.071], [3.947, 5.921, 10.466]]}, "structure_after_relaxing": {"cell_A": [[7.894, 0.0, 0.0], [0.0, 7.894, 0.0], [0.0, 0.0, 11.138]], "symbols": ["Si", "Si", "Ge", "Ge", "Si", "Ge", "Si", "Si", "Si", "Ge", "Ge", "Ge", "Ge", "Ge", "Si", "Ge", "Ge", "Ge", "Ge", "Si", "Ge", "Ge", "Ge", "Ge", "Ge", "Ge", "Ge", "Ge", "Ge", "Ge", "Si", "Si"], "positions_A": [[0.03, 0.025, 0.684], [1.952, 0.001, 2.054], [1.992, 1.943, 3.469], [0.004, 1.944, 4.902], [0.004, -0.006, 6.291], [1.946, 0.003, 7.692], [1.938, 1.969, 9.077], [0.03, 1.97, 10.469], [0.006, 3.922, 0.663], [1.947, 3.946, 2.06], [1.957, 5.951, 3.444], [0.009, 5.952, 4.897], [0.008, 3.956, 6.286], [1.974, 3.944, 7.716], [1.991, 5.925, 9.071], [0.005, 5.924, 10.449], [3.917, -0.03, 0.678], [5.945, 0.006, 2.049], [5.901, 1.969, 3.493], [3.941, 1.969, 4.868], [3.942, 0.026, 6.267], [5.946, -0.024, 7.669], [5.958, 1.965, 9.082], [3.918, 1.965, 10.42], [3.944, 3.977, 0.656], [5.949, 3.941, 2.054], [5.938, 5.925, 3.467], [3.938, 5.925, 4.859], [3.937, 3.92, 6.26], [5.918, 3.971, 7.691], [5.904, 5.929, 9.076], [3.943, 5.93, 10.399]]}}, "second_layer": {"material": "Si", "cell": "four atoms", "unstrained_a_by_Vegards_law_A": 5.432, "mean_strain_in_plane_percent": 2.76, "strain_along_growth_axis_percent": -2.12, "mean_tensile_stress_in_plane_GPa": 4.7, "mean_bond_lengths_A": {"Si–Si": 2.379}, "band_gap_eV": {"HSE06": 0.67, "HSE06 with spin–orbit coupling": 0.669}, "HSE06_valleys_above_conduction_edge_eV": {"Δ": [0.45, 0.45, 0.0], "X": [0.59, 0.59, 0.19], "L": [1.13, 1.13, 1.13, 1.13], "Γ": [2.29]}, "r2SCAN_splitting_of_top_two_valence_bands_eV": 0.327, "structure_before_relaxing": {"cell_A": [[3.947, 0.0, 0.0], [0.0, 3.947, 0.0], [0.0, 0.0, 5.295]], "symbols": ["Si", "Si", "Si", "Si"], "positions_A": [[0.0, 0.0, 0.662], [1.974, 0.0, 1.986], [1.974, 1.974, 3.309], [0.0, 1.974, 4.633]]}, "structure_after_relaxing": {"cell_A": [[3.947, 0.0, 0.0], [0.0, 3.947, 0.0], [0.0, 0.0, 5.317]], "symbols": ["Si", "Si", "Si", "Si"], "positions_A": [[-0.0, 0.0, 0.665], [1.974, -0.0, 1.994], [1.974, 1.974, 3.323], [0.0, 1.974, 4.652]]}}, "superlattice_before_relaxing": {"cell_A": [[7.894, 0.0, 0.0], [0.0, 7.894, 0.0], [0.0, 0.0, 32.658]], "symbols": ["Si", "Si", "Ge", "Ge", "Si", "Ge", "Si", "Si", "Si", "Ge", "Ge", "Ge", "Ge", "Ge", "Si", "Ge", "Ge", "Ge", "Ge", "Si", "Ge", "Ge", "Ge", "Ge", "Ge", "Ge", "Ge", "Ge", "Ge", "Ge", "Si", "Si", "Si", "Si", "Ge", "Ge", "Si", "Ge", "Ge", "Ge", "Ge", "Ge", "Ge", "Si", "Ge", "Ge", "Ge", "Ge", "Si", "Si", "Si", "Si", "Si", "Si", "Si", "Si", "Si", "Si", "Si", "Si", "Si", "Si", "Si", "Si", "Si", "Si", "Si", "Si", "Si", "Si", "Si", "Si", "Si", "Si", "Si", "Si", "Si", "Si", "Si", "Si", "Si", "Si", "Si", "Si", "Si", "Si", "Si", "Si", "Si", "Si", "Si", "Si", "Si", "Si", "Si", "Si"], "positions_A": [[0.03, 0.025, 0.684], [1.952, 0.001, 2.054], [1.992, 1.943, 3.469], [0.004, 1.944, 4.902], [0.004, 7.888, 6.291], [1.946, 0.003, 7.692], [1.938, 1.969, 9.077], [0.03, 1.97, 10.469], [0.006, 3.922, 0.663], [1.947, 3.946, 2.06], [1.957, 5.951, 3.444], [0.009, 5.952, 4.897], [0.008, 3.956, 6.286], [1.974, 3.944, 7.716], [1.991, 5.925, 9.071], [0.005, 5.924, 10.449], [3.917, 7.864, 0.678], [5.945, 0.006, 2.049], [5.901, 1.969, 3.493], [3.941, 1.969, 4.868], [3.942, 0.026, 6.267], [5.946, 7.87, 7.669], [5.958, 1.965, 9.082], [3.918, 1.965, 10.42], [3.944, 3.977, 0.656], [5.949, 3.941, 2.054], [5.938, 5.925, 3.467], [3.938, 5.925, 4.859], [3.937, 3.92, 6.26], [5.918, 3.971, 7.691], [5.904, 5.929, 9.076], [3.943, 5.93, 10.399], [0.03, 0.025, 11.822], [1.952, 0.001, 13.193], [1.992, 1.943, 14.607], [0.004, 1.944, 16.041], [0.006, 3.922, 11.802], [1.947, 3.946, 13.198], [1.957, 5.951, 14.582], [0.009, 5.952, 16.035], [3.917, 7.864, 11.817], [5.945, 0.006, 13.187], [5.901, 1.969, 14.631], [3.941, 1.969, 16.006], [3.944, 3.977, 11.794], [5.949, 3.941, 13.193], [5.938, 5.925, 14.606], [3.938, 5.925, 15.997], [7.894, 7.894, 17.372], [1.974, 7.894, 18.701], [1.974, 1.974, 20.031], [7.894, 1.974, 21.36], [7.894, 7.894, 22.689], [1.974, 7.894, 24.018], [1.974, 1.974, 25.348], [7.894, 1.974, 26.677], [7.894, 7.894, 28.006], [1.974, 7.894, 29.335], [1.974, 1.974, 30.665], [7.894, 1.974, 31.994], [7.894, 3.947, 17.372], [1.974, 3.947, 18.701], [1.974, 5.921, 20.031], [7.894, 5.921, 21.36], [7.894, 3.947, 22.689], [1.974, 3.947, 24.018], [1.974, 5.921, 25.348], [7.894, 5.921, 26.677], [7.894, 3.947, 28.006], [1.974, 3.947, 29.335], [1.974, 5.921, 30.665], [7.894, 5.921, 31.994], [3.947, 7.894, 17.372], [5.921, 7.894, 18.701], [5.921, 1.974, 20.031], [3.947, 1.974, 21.36], [3.947, 7.894, 22.689], [5.921, 7.894, 24.018], [5.921, 1.974, 25.348], [3.947, 1.974, 26.677], [3.947, 7.894, 28.006], [5.921, 7.894, 29.335], [5.921, 1.974, 30.665], [3.947, 1.974, 31.994], [3.947, 3.947, 17.372], [5.921, 3.947, 18.701], [5.921, 5.921, 20.031], [3.947, 5.921, 21.36], [3.947, 3.947, 22.689], [5.921, 3.947, 24.018], [5.921, 5.921, 25.348], [3.947, 5.921, 26.677], [3.947, 3.947, 28.006], [5.921, 3.947, 29.335], [5.921, 5.921, 30.665], [3.947, 5.921, 31.994]]}, "superlattice_after_relaxing": {"cell_A": [[7.894, 0.0, 0.0], [0.0, 7.894, 0.0], [0.0, 0.0, 32.658]], "symbols": ["Si", "Si", "Ge", "Ge", "Si", "Ge", "Si", "Si", "Si", "Ge", "Ge", "Ge", "Ge", "Ge", "Si", "Ge", "Ge", "Ge", "Ge", "Si", "Ge", "Ge", "Ge", "Ge", "Ge", "Ge", "Ge", "Ge", "Ge", "Ge", "Si", "Si", "Si", "Si", "Ge", "Ge", "Si", "Ge", "Ge", "Ge", "Ge", "Ge", "Ge", "Si", "Ge", "Ge", "Ge", "Ge", "Si", "Si", "Si", "Si", "Si", "Si", "Si", "Si", "Si", "Si", "Si", "Si", "Si", "Si", "Si", "Si", "Si", "Si", "Si", "Si", "Si", "Si", "Si", "Si", "Si", "Si", "Si", "Si", "Si", "Si", "Si", "Si", "Si", "Si", "Si", "Si", "Si", "Si", "Si", "Si", "Si", "Si", "Si", "Si", "Si", "Si", "Si", "Si"], "positions_A": [[0.025, 0.01, 0.68], [1.951, 0.009, 2.049], [1.989, 1.941, 3.473], [0.004, 1.943, 4.908], [0.005, 7.886, 6.293], [1.946, 0.003, 7.695], [1.937, 1.968, 9.08], [0.032, 1.969, 10.473], [0.001, 3.937, 0.659], [1.944, 3.939, 2.058], [1.959, 5.953, 3.436], [0.011, 5.954, 4.894], [0.01, 3.957, 6.287], [1.974, 3.944, 7.719], [1.991, 5.925, 9.073], [0.006, 5.925, 10.451], [3.921, 7.894, 0.67], [5.945, 0.007, 2.053], [5.903, 1.968, 3.498], [3.941, 1.969, 4.868], [3.941, 0.027, 6.268], [5.946, 7.869, 7.67], [5.959, 1.965, 9.085], [3.916, 1.963, 10.422], [3.947, 3.948, 0.657], [5.951, 3.94, 2.062], [5.935, 5.926, 3.471], [3.936, 5.925, 4.859], [3.936, 3.92, 6.262], [5.919, 3.971, 7.692], [5.904, 5.929, 9.078], [3.943, 5.931, 10.399], [0.031, 0.024, 11.828], [1.951, -0.001, 13.201], [1.998, 1.946, 14.607], [0.004, 1.968, 16.031], [0.006, 3.922, 11.804], [1.949, 3.947, 13.198], [1.958, 5.947, 14.593], [0.003, 5.927, 16.046], [3.916, 7.862, 11.821], [5.945, 0.005, 13.191], [5.894, 1.973, 14.63], [3.941, 1.969, 16.019], [3.943, 3.978, 11.791], [5.946, 3.941, 13.19], [5.935, 5.92, 14.606], [3.943, 5.925, 16.014], [7.894, 7.898, 17.412], [1.983, 7.898, 18.715], [1.976, 1.975, 20.042], [7.894, 1.974, 21.364], [7.894, 7.893, 22.688], [1.973, 7.894, 24.018], [1.974, 1.974, 25.345], [7.893, 1.974, 26.67], [7.894, 7.893, 27.993], [1.97, 7.894, 29.322], [1.966, 1.974, 30.644], [7.899, 1.97, 31.992], [7.9, 3.943, 17.401], [1.981, 3.943, 18.711], [1.978, 5.92, 20.035], [7.894, 5.92, 21.357], [7.894, 3.949, 22.689], [1.973, 3.947, 24.018], [1.975, 5.92, 25.345], [7.893, 5.92, 26.669], [7.893, 3.948, 27.995], [1.969, 3.948, 29.321], [1.962, 5.92, 30.648], [7.899, 5.924, 32.005], [3.947, 7.917, 17.373], [5.911, 7.898, 18.713], [5.918, 1.976, 20.039], [3.948, 1.974, 21.369], [3.948, 7.893, 22.692], [5.921, 7.894, 24.018], [5.92, 1.973, 25.344], [3.948, 1.974, 26.674], [3.948, 7.894, 28.001], [5.926, 7.894, 29.324], [5.929, 1.969, 30.655], [3.943, 1.972, 31.951], [3.941, 3.924, 17.365], [5.913, 3.943, 18.701], [5.915, 5.918, 20.031], [3.947, 5.92, 21.365], [3.947, 3.948, 22.693], [5.921, 3.947, 24.018], [5.92, 5.921, 25.344], [3.948, 5.92, 26.674], [3.949, 3.947, 28.004], [5.926, 3.948, 29.332], [5.934, 5.926, 30.658], [3.943, 5.924, 31.952]]}, "run_times": ["r²SCAN+rVV10 relaxation of a strained layer in VASP, 2 runs (4 to 32 atoms): 90 to 2,370 s each on 16 vCPUs (AMD EPYC, Intel Xeon).", "r²SCAN and HSE06 levels of a strained layer in VASP, 2 runs (4 to 32 atoms): 31 to 2,718 s each on 16 vCPUs (AMD EPYC).", "r²SCAN levels of a strained layer, without and with spin–orbit coupling, in VASP, 2 runs (4 to 32 atoms): 28 to 808 s each on 16 vCPUs (AMD EPYC).", "r²SCAN relaxation of the superlattice in VASP (96 atoms): 609 s on 60 vCPUs (Intel Xeon)."]}